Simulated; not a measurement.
{"title": "On amorphous GaF₃, one Ga atom takes 2 hfac in exchange for the surface's halide", "sort": "ligand exchange", "process": "A model of a step in thermal atomic layer etching. Materials and reagents are varied systematically, so this pair needn't be a known or workable etch.", "surface": "amorphous GaF₃. The reacting atom is one of the top Ga atoms, chosen for its low coordination. It starts with 5 F as neighbours, of which 1 F is terminal.", "notation": "Each energy is that of its equation's right side less the left, so it's negative where energy is released. What isn't in square brackets is a gas. hfac is hexafluoroacetylacetonate.", "series": [{"series": "On fluorides and fluorinated surfaces, a metal atom takes 2 hfac in exchange for the surface's halide", "what_changes": "the surface", "here": "amorphous GaF₃"}, {"series": "On surfaces of GaF₃, a metal atom takes 2 hfac in exchange for the surface's halide", "what_changes": "the face or the site", "here": "amorphous GaF₃"}, {"series": "On amorphous GaF₃, one Ga atom takes 2 of an anionic ligand in exchange for the surface's halide", "what_changes": "the ligand", "here": "hfac"}, {"series": "On amorphous GaF₃, one Ga atom takes one hfac after another", "what_changes": "their number", "here": 2}], "method": {"slab": "The slab is the lowest of 16 melts that were quenched within about 25 ps by the learned potential PET-MAD with D3(BJ). Both its sides were relaxed in r²SCAN+rVV10 before its lowest atoms were held. For this record DFT relaxed all but the 37 held atoms of the slab's 96 (Ga₂₄F₇₂), in a periodic cell of 11.80 by 11.80 Å at 90° (1.39 nm²) that is 30 Å high.", "dft": "Plane-wave PAW DFT in our DFT code, with a cutoff of 570 eV (around which the plane waves fade out), the Γ point alone, Gaussian smearing of 0.02 eV and a dipole correction. Each gas is one molecule in a box, at the same cutoff. Structures were converged on r²SCAN+rVV10's own forces, to 0.03 eV/Å unless a doubt says otherwise, by our optimiser, in which a learned potential only chooses the next point. Each energy is then a single point with a search for lower electronic states, magnetic ones included. The values in HSE06-D3(BJ), rev-vdW-DF2, RPBE and ωB97M-V are such single points on r²SCAN+rVV10's structures, and not those methods' own minima or saddles. RPBE has no dispersion term, so can put a state that dispersion binds, as it does a large adsorbed molecule, far too high.", "search": "Each changed surface was searched with the potential PET-MAD-S 1.6, learned from r²SCAN without spin, with D3(BJ) added, in 144 to 672 relaxations from random starts, short hot dynamics, ligands placed anew and hops of anions. Only forms in which every ligand is whole and bonded to the reacting atom, and no other metal atom has moved by over 1.6 Å, were counted. Those counts include a deeper search, from new starts and with more moves of anions, for the surface with 2 hfac on its Ga atom and 2 F fewer and the surface without its Ga atom and 3 F. The vacancy was also searched without the limit on moves. Molecules' shapes and spins were searched with the learned potential OrbMol-v2. DFT relaxed the lowest one or few of each, and its own lowest is given. A lower form may exist."}, "known_errors": ["This sort missed our check against the temperatures at which chlorosilanes and TiCl₄ begin to etch fluoride powders, which tests only an order. Over 17 cases, the energy of an atom's whole removal from one flat face in r²SCAN+rVV10 put 28 of 38 like pairs (74%) in the measured order, where the mark was 75% and chance gives 50%. Those cases rest on seven slabs, and no other ligand or sort of surface was tested.", "A search with twice the effort and another seed led DFT to a form of one of the changed surfaces over 0.1 eV lower in 11 of 46 repeated cases (by up to 1.33 eV). Those repeats were made without any deeper search. On halides, slabs with 1.5 to 2.1 times the atoms changed 12 cases' energies by 0.076 eV on average (2.1% of their mean size), and by at most 0.22. VASP, on the same structures and where it found the same total moments, changed 26 cases' energies by 0.035 eV on average (1.3% of their mean size), and by at most 0.18. A finer k-mesh changed 24 cases' energies by 0.007 eV on average (0.2% of their mean size), and by at most 0.08.", "With two or more ligands on the atom, one search alone can miss a far lower form. ", "Molecules and crystals passed our check of the changes between like cases, against measured or tabulated enthalpies, which include the vibrations that these energies lack. r²SCAN+rVV10's mean errors, with their shares of the enthalpies' mean size, were 0.17 eV (5%) for 19 sublimations of halides, 0.10 eV (9%) for 13 gaseous dimers and adducts, 0.31 eV (33%) for 9 gas reactions that each exchange two to four F for Cl (half of it from InF₃ alone) and 0.33 eV (35%) for 4 reactions that form gaseous acetylacetonates. In the first two groups its values mostly lie above the enthalpies. On r²SCAN+rVV10's structures the four shares were 4, 8, 50 and 52% in HSE06-D3(BJ); 11, 10, 39 and 46% in rev-vdW-DF2; 43, 42, 41 and 53% in RPBE; 4, 5, 35 and 24% in ωB97M-V.", "Energies are electronic ones, extrapolated to no smearing, with no zero-point, thermal or entropy terms and no spin–orbit coupling. They hold for this slab and coverage, and the slab's size wasn't varied for this case.", "These are differences between minima. No barrier was calculated, nor any decomposition of the ligands, and each gas is the one written molecule, though some would condense or form larger ones."], "doubts": ["An amorphous surface has many unlike sites, and this is one site of one small model.", "Some of these results are doubtful; see the notes after them."], "values": [{"quantity": "energy to take up the last ligand from its acid", "definition": "[the surface with 1 hfac on its Ga atom and 1 F fewer] + Hhfac → [the surface with 2 hfac on its Ga atom and 2 F fewer] + HF", "eV": {"r²SCAN+rVV10": -0.06, "HSE06-D3(BJ)": 0.2, "rev-vdW-DF2": 0.27, "RPBE": 1.49, "ωB97M-V": -0.03}, "agreement": "The 4 methods with dispersion disagree on the sign, and span 0.33 eV. RPBE, without dispersion, has the opposite sign to r²SCAN+rVV10."}, {"quantity": "energy for the atom to leave with its ligands", "definition": "[the surface with 2 hfac on its Ga atom and 2 F fewer] → [the surface without its Ga atom and 3 F] + GaF(hfac)₂", "eV": {"r²SCAN+rVV10": 2.83, "HSE06-D3(BJ)": 2.24, "rev-vdW-DF2": 1.95, "RPBE": -0.21, "ωB97M-V": 2.71}, "agreement": "The 4 methods with dispersion agree on the sign, and span 0.88 eV, or 31% of r²SCAN+rVV10's value. RPBE, without dispersion, has the opposite sign to r²SCAN+rVV10."}, {"quantity": "energy for the atom to leave as its plain halide", "definition": "[the starting surface] → [the surface without its Ga atom and 3 F] + GaF₃", "eV": {"r²SCAN+rVV10": 3.1, "HSE06-D3(BJ)": 2.78, "rev-vdW-DF2": 2.46, "RPBE": 1.69, "ωB97M-V": 2.98}, "agreement": "The 4 methods with dispersion agree on the sign, and span 0.64 eV, or 21% of r²SCAN+rVV10's value. RPBE, without dispersion, has the same sign as r²SCAN+rVV10."}, {"quantity": "energy of the whole removal from this site", "definition": "[the starting surface] + 2 Hhfac → [the surface without its Ga atom and 3 F] + GaF(hfac)₂ + 2 HF", "eV": {"r²SCAN+rVV10": 2.03, "HSE06-D3(BJ)": 1.79, "rev-vdW-DF2": 1.67, "RPBE": 1.3, "ωB97M-V": 1.91}, "agreement": "The 4 methods with dispersion agree on the sign, and span 0.36 eV, or 18% of r²SCAN+rVV10's value. RPBE, without dispersion, has the same sign as r²SCAN+rVV10."}, {"quantity": "energy of the vacancy's healing", "definition": "[the surface without its Ga atom and 3 F] → [the surface without its Ga atom and 3 F, with its other metal atoms free to change sites]", "eV": {"HSE06-D3(BJ)": 0.04, "rev-vdW-DF2": -0.03, "RPBE": 0.35}}], "notes": ["The energies of leaving and removal are to the vacancy at the atom's own site. Adding the energy of healing gives them once its neighbours have moved."], "states": {"about": "All of these are r²SCAN+rVV10's, unless a key names another method. An atom's number is its place in the cell, and a bonded neighbour is any atom within about 1.3 times the sum of the covalent radii. A slab's gap and edges are those of the whole thin slab at its k-points, surface states and underside included, so they aren't the material's own. Where a molecule has no bound empty level, its LUMO is a state of its box. The dipole is the whole cell's, and is positive where its positive end is on top. Numbers differ from state to state. Positions are those of the reacting atom, its ligands and their bonded neighbours, or of the atoms around a vacancy, with the vacuum along +z.", "each": [{"state": "the starting surface", "formula": "Ga₂₄F₇₂", "bonded_neighbours_Å": {"Ga78": "F61 1.71, F7 1.83, F3 1.85, F26 1.97, F21 2.09"}, "bonds_that_tie_it_to_the_surface_Å": {"Ga78": [1.83, 1.85, 1.97, 2.09]}, "bader_charges_e": {"Ga78": 2.18}, "gap_eV": {"r²SCAN+rVV10": 4.3, "HSE06-D3(BJ)": 5.83}, "band_edges_from_the_vacuum_eV": {"r²SCAN+rVV10": {"highest_filled": -9.67, "lowest_empty": -5.37}, "HSE06-D3(BJ)": {"highest_filled": -10.86, "lowest_empty": -5.03}}, "dipole_e_Å": -0.21, "positions_Å": "F3 10.85 13.20 14.42; F7 8.50 12.63 12.60; F21 9.53 10.95 14.22; F26 8.63 14.87 13.99; F61 8.07 12.76 15.72; Ga78 9.02 12.97 14.32"}, {"state": "the surface with 1 hfac on its Ga atom and 1 F fewer", "formula": "Ga₂₄C₅HO₂F₇₇", "other_starts_relaxed_by_dft_lie_higher_by_eV": [0.0, 0.01, 0.01], "bonded_neighbours_Å": {"Ga77": "F60 1.87, F3 1.89, F25 1.98, F20 2.12, O96 1.91, O108 1.91"}, "bonds_that_tie_it_to_the_surface_Å": {"Ga77": [1.87, 1.89, 1.98, 2.12]}, "ligands'_bonds_to_metal_atoms_Å": ["hfac: O96–Ga77 1.91, O108–Ga77 1.91"], "rise_from_its_starting_place_Å": 0.15, "bader_charges_e": {"Ga77": 2.17, "O96": -1.19, "O108": -1.19, "sum over the ligands": -0.63}, "gap_eV": {"r²SCAN+rVV10": 3.6, "HSE06-D3(BJ)": 4.46}, "dipole_e_Å": 0.46}, {"state": "the surface with 2 hfac on its Ga atom and 2 F fewer", "formula": "Ga₂₄C₁₀H₂O₄F₈₂", "other_starts_relaxed_by_dft_lie_higher_by_eV": [0.0, 0.15, 0.23], "bonded_neighbours_Å": {"Ga76": "O95 1.86, O109 1.92, O121 1.95, F59 1.93, F3 1.95, F7 1.95"}, "bonds_that_tie_it_to_the_surface_Å": {"Ga76": [1.93, 1.95, 1.95]}, "ligands'_bonds_to_metal_atoms_Å": ["hfac: O95–Ga76 1.86, O107–Ga90 1.89", "hfac: O109–Ga76 1.92, O121–Ga76 1.95"], "rise_from_its_starting_place_Å": 0.6, "bader_charges_e": {"Ga76": 2.18, "O95": -1.24, "O107": -1.23, "O109": -1.2, "O121": -1.19, "sum over the ligands": -1.35}, "gap_eV": {"r²SCAN+rVV10": 3.02, "HSE06-D3(BJ)": 3.92}, "band_edges_from_the_vacuum_eV": {"r²SCAN+rVV10": {"highest_filled": -7.57, "lowest_empty": -4.55}, "HSE06-D3(BJ)": {"highest_filled": -8.1, "lowest_empty": -4.18}}, "dipole_e_Å": 0.38, "positions_Å": "F3 10.80 12.77 14.45; F7 8.41 12.75 13.15; F59 9.38 10.47 14.14; Ga76 8.99 12.19 14.92; Ga90 7.15 16.11 12.84; O95 8.73 13.83 15.78; C96 9.07 14.61 16.71; C97 9.72 14.01 17.96; F98 8.93 13.03 18.46; F99 10.91 13.49 17.66; F100 9.89 14.92 18.93; C101 8.84 15.97 16.68; C102 8.26 16.57 15.56; C103 7.77 18.03 15.78; F104 7.66 18.74 14.66; F105 8.59 18.68 16.61; F106 6.56 17.98 16.37; O107 8.05 15.94 14.49; H108 9.08 16.58 17.54; O109 7.22 11.54 15.27; C110 6.98 10.59 16.08; C111 5.55 10.05 15.97; F112 4.68 11.05 15.78; F113 5.49 9.23 14.90; F114 5.18 9.36 17.04; C115 7.84 9.99 16.98; C116 9.18 10.37 17.09; C117 10.10 9.61 18.06; F118 10.77 10.47 18.83; F119 10.99 8.90 17.35; F120 9.43 8.76 18.85; O121 9.78 11.28 16.46; H122 7.47 9.19 17.60"}, {"state": "Hhfac", "formula": "C₅H₂O₂F₆", "bonded_neighbours_Å": {"H1": "O14 1.01"}, "bader_charges_e": {"H1": 0.65, "O14": -1.16}}, {"state": "HF", "formula": "HF", "bonded_neighbours_Å": {"H1": "F2 0.92"}, "bader_charges_e": {"H1": 0.72, "F2": -0.72}}, {"state": "the surface without its Ga atom and 3 F", "formula": "Ga₂₃F₆₉", "other_starts_relaxed_by_dft_lie_higher_by_eV": [0.23, 0.3, 0.41, 0.44], "bonded_neighbours_Å": {"F7": "Ga89 1.86, Ga78 1.90", "Ga89": "F20 1.72, F7 1.86, F27 1.88, F69 1.89, F19 1.99", "F20": "Ga89 1.72", "Ga85": "F19 1.84, F14 1.89, F2 1.89, F27 1.91, F42 1.91, F36 1.92", "F58": "Ga88 1.86, Ga91 2.01", "Ga88": "F58 1.86, F56 1.89, F51 1.90, F52 1.90, F45 1.91, F43 1.96", "Ga92": "F10 1.86, F34 1.87, F14 1.88, F21 1.88, F68 1.89, F35 1.91", "Ga91": "F3 1.72, F35 1.82, F56 1.90, F9 1.92, F58 2.01"}, "gap_eV": {"r²SCAN+rVV10": 4.92, "HSE06-D3(BJ)": 6.46}, "dipole_e_Å": 0.08, "positions_Å": "F7 -3.28 12.75 12.70; F20 -2.81 10.22 14.37; F58 -3.28 16.38 13.69; Ga85 0.28 12.53 12.82; Ga88 -4.76 16.15 12.58; Ga89 -2.33 11.18 13.03; Ga91 -2.24 17.69 12.59; Ga92 -0.26 15.35 10.89"}, {"state": "GaF(hfac)₂", "formula": "GaC₁₀H₂O₄F₁₃", "bonded_neighbours_Å": {"Ga1": "F2 1.74, O17 1.90, O3 1.90, O29 1.98, O15 1.98"}, "bader_charges_e": {"Ga1": 2.08, "F2": -0.73, "O3": -1.21, "O15": -1.19, "O17": -1.21, "O29": -1.19}, "homo_lumo_gap_eV": {"r²SCAN+rVV10": 3.5, "HSE06-D3(BJ)": 4.36}, "positions_Å": "Ga1 11.21 10.04 7.79; F2 11.65 10.11 6.10; O3 10.13 11.40 8.56; C4 8.86 11.46 8.57; C5 8.34 12.77 9.18; F6 8.75 12.86 10.45; F7 8.82 13.82 8.51; F8 7.01 12.84 9.17; C9 7.96 10.51 8.11; C10 8.42 9.29 7.61; C11 7.40 8.23 7.18; F12 6.14 8.69 7.21; F13 7.66 7.81 5.94; F14 7.47 7.18 8.01; O15 9.61 8.93 7.48; H16 6.91 10.71 8.17; O17 11.82 8.61 8.88; C18 12.93 8.52 9.50; C19 13.11 7.16 10.18; F20 13.04 6.18 9.28; F21 12.13 6.97 11.08; F22 14.28 7.07 10.82; C23 13.91 9.49 9.61; C24 13.73 10.75 9.04; C25 14.81 11.83 9.25; F26 14.31 12.81 10.01; F27 15.90 11.34 9.86; F28 15.17 12.35 8.08; O29 12.74 11.15 8.38; H30 14.80 9.27 10.17"}, {"state": "GaF₃", "formula": "GaF₃", "bonded_neighbours_Å": {"Ga1": "F4 1.72, F2 1.72, F3 1.72"}, "bader_charges_e": {"Ga1": 2.07, "F4": -0.69}}, {"state": "the surface without its Ga atom and 3 F, with its other metal atoms free to change sites", "formula": "Ga₂₃F₆₉", "other_starts_relaxed_by_dft_lie_higher_by_eV": [0.0, 0.36, 0.37, 0.51], "bonded_neighbours_Å": {"F3": "Ga85 1.89, Ga89 1.92", "F7": "Ga89 1.87, Ga78 1.89", "Ga89": "F20 1.72, F7 1.87, F36 1.90, F3 1.92, F69 1.92", "F20": "Ga89 1.72", "F58": "Ga88 1.88, Ga91 1.97", "Ga88": "F58 1.88, F51 1.88, F56 1.90, F45 1.91, F52 1.92, F43 1.93", "Ga79": "F36 1.85, F32 1.90, F48 1.90, F33 1.91, F19 1.94, F27 2.00", "Ga92": "F34 1.86, F10 1.87, F21 1.87, F14 1.88, F68 1.88, F35 1.92"}, "gap_eV": {"r²SCAN+rVV10": 4.79, "HSE06-D3(BJ)": 6.33}, "dipole_e_Å": 0.28}]}, "notes_on_the_results": {"doubts": ["In the surface with 2 hfac on its Ga atom and 2 F fewer the ligands come within 2.7 Å of their periodic images, so its energy is that of a crowded layer."]}, "run_times": ["r²SCAN+rVV10 relaxation in our DFT code, with the learned potential PET-MAD choosing the steps, 19 runs (92 to 122 atoms): 38 to 677 s each on 16 vCPUs (AMD EPYC, Intel Xeon).", "r²SCAN+rVV10 single point in our DFT code, with a search for lower electronic states, 19 runs (92 to 122 atoms): 47 to 169 s each on 16 vCPUs (AMD EPYC, Intel Xeon, Intel Xeon 6975P-C).", "search for low forms with the learned potential PET-MAD and D3(BJ), 8 runs (92 to 122 atoms): 1,120 to 5,409 s each on 16 vCPUs (AMD EPYC, Intel Xeon).", "rev-vdW-DF2 single point in our DFT code, with a search for lower electronic states, 5 runs (92 to 122 atoms): 33 to 155 s each on 16 vCPUs (AMD EPYC, Intel Xeon).", "RPBE single point in our DFT code, with a search for lower electronic states, 5 runs (92 to 122 atoms): 45 to 115 s each on 16 vCPUs (Intel Xeon, Intel Xeon 6975P-C).", "HSE06-D3(BJ) single point in our DFT code, with a search for lower electronic states, 5 runs (92 to 122 atoms): 14 to 22 s each on one H100.", "ωB97M-V single point in our DFT code, with a search for lower electronic states, 5 runs (92 to 122 atoms): 26 to 51 s each on one H100.", "search for a molecule's low forms with the learned potential OrbMol-v2, 4 runs (2 to 30 atoms): 16 to 234 s each on 8 vCPUs (AMD EPYC).", "r²SCAN+rVV10 relaxation of a molecule in our DFT code, with the learned potential OrbMol-v2 choosing the steps, 4 runs (2 to 30 atoms): 12 to 94 s each on 16 vCPUs (AMD EPYC).", "r²SCAN+rVV10 single point of a molecule in our DFT code, with a search for lower electronic states, 2 runs (15 to 30 atoms): 29 to 75 s each on 16 vCPUs (AMD EPYC).", "rev-vdW-DF2 single point of a molecule in our DFT code, with a search for lower electronic states, 2 runs (15 to 30 atoms): 20 to 58 s each on 16 vCPUs (AMD EPYC).", "RPBE single point of a molecule in our DFT code, with a search for lower electronic states, 2 runs (15 to 30 atoms): 13 to 35 s each on 16 vCPUs (AMD EPYC).", "HSE06-D3(BJ) single point of a molecule in our DFT code, with a search for lower electronic states, 2 runs (15 to 30 atoms): 18 to 19 s each on one H200.", "ωB97M-V single point of a molecule in our DFT code, with a search for lower electronic states, 2 runs (15 to 30 atoms): 22 to 32 s each on one H200.", "r²SCAN+rVV10 single point of a molecule in our DFT code, with a search for lower electronic states, 2 runs (2 to 4 atoms): 29 to 32 s each on 8 vCPUs (AMD EPYC).", "rev-vdW-DF2 single point of a molecule in our DFT code, with a search for lower electronic states, 2 runs (2 to 4 atoms): 18 to 20 s each on 8 vCPUs (AMD EPYC).", "RPBE single point of a molecule in our DFT code, with a search for lower electronic states, 2 runs (2 to 4 atoms): 9 to 10 s each on 8 vCPUs (AMD EPYC).", "HSE06-D3(BJ) single point of a molecule in our DFT code, with a search for lower electronic states, 2 runs (2 to 4 atoms): 19 to 23 s each on 8 vCPUs (AMD EPYC).", "ωB97M-V single point of a molecule in our DFT code, with a search for lower electronic states, 2 runs (2 to 4 atoms): 61 to 66 s each on 8 vCPUs (AMD EPYC)."]}